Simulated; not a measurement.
{"formula": "Cr3N2", "space_group": "R-3c", "property": "optical response and colour of a metal", "method": {"name": "r²SCAN", "program": "dft", "known_error": "In our tests on 21 metals, its reflectance near 633 nm missed the measured one by 4 percentage points in the median, but by 19 to 28 in copper, TiN and AuAl₂, and in an earlier test by 38 in VN."}, "notes": ["The spectrum is that of independent particles, without local fields or spin–orbit coupling. The free electrons' damping isn't calculated, but taken as 0.1 eV. The transitions between bands are smeared by 0.1 eV, and their lifetimes, which would smooth peaks and dips, are left out.", "A reflectance is a flat surface's at normal incidence, and the colour is that of its mirror reflection in daylight. They and ε are means over polarisations. The film is free-standing and has that mean ε, and the sunlight is AM1.5G. The sphere is far smaller than the wavelength, and a value for a range is a mean over photon energy.", "These are the figures of the magnetic order that is given, and can change much with that order. The plasma energy and colour can be far off if the moments are false. Its magnetic order, with its orbitals, has less symmetry than the structure, and so adds to any difference between polarisations. Domains, or warmth, would average that part out.", "The lowest plasmon is taken as the first energy at which ε₁ rises through zero with an ε₂ under 2, or under 5 if that zero is sharp. The strongest peak of energy loss can lie far higher. Over 8 eV ε₁ often grazes zero, so the plasmon can be many eV wide, and another zero could have counted. Its energy hasn't been tested against measurement.", "The remaining notes are on the crystal's structure and ground state.", "r²SCAN can give a metal moments that are too large, or that the real one lacks, and can choose the wrong order.", "r²SCAN puts the magnetic metals Cr, Fe and Co too low in energy beside many of their compounds, so this crystal's energy above the hull may be too high."], "caution": "The crystal's structure or ground state is in some doubt; see the notes after the results.", "values": {"unscreened_plasma_energy_of_free_electrons_eV": 2.15, "polarisation_of_plasmon_and_onset": "across c", "lowest_plasmon_eV": 13.89, "interband_onset_eV": null, "reflectance_percent": {"450 nm": 50, "550 nm": 54, "633 nm": 53, "650 nm": 54}, "permittivity_at_633_nm": {"ε1": 2.9, "ε2": 23}, "interband_ε2": {"0.5 eV": 58, "0.75 eV": 37, "1 eV": 30, "1.25 eV": 27, "1.5 eV": 29, "2 eV": 23, "3 eV": 13, "5 eV": 7.3}, "colour_CIELAB": {"L*": 78, "a*": -1, "b*": 4, "C*": 4}, "sunlight_absorbed_by_an_opaque_piece_percent": 45, "daylight_through_a_10_nm_film_percent": 22, "width_of_hyperbolic_range_eV": null, "absorption_of_a_small_sphere_in_water_um2_per_um3": {"400 to 700 nm": 15, "700 to 1350 nm": 4.5}, "mean_interband_ε2_from_800_to_2500_nm": 34}, "structure": {"cell": {"a": 4.866, "c": 14.393}, "sites": [["Cr", "18e", 0.3239, 0, 0.25], ["N", "12c", 0, 0, 0.1588]], "relaxed_in": "r²SCAN", "starting_structure": "a calculated one from the Alexandria database"}, "ground_state": {"method": "r²SCAN", "program": "dft", "energy_above_hull_meV_per_atom": 233, "magnetic_order": "ferrimagnetic", "kind_of_order_is_decided_in_this_method": false}, "notes_on_the_results": {"notes": ["The free electrons' plasma energy is 2.15 eV (2.2 across c and 2.0 along c). The plasmon is given for light polarised across c, where the crystal conducts best. That polarisation's ε₁ first rises through zero at 0.21 eV, but with an ε₂ of 120 that is too damped to count as a plasmon. The lowest zero that is sharp, or has little loss, is the plasmon at 13.89 eV.", "Up to 8 eV, the mean ε₂ of the transitions between bands has a local peak of 8.9 at 5.7 eV. For light polarised across c, the ε₂ of the transitions between bands is already over 1 at 0.3 eV, the lowest energy that is looked at, so no onset is given. A clear window, in which it stays under 1 just above the plasmon, is looked for only where the plasmon lies under 5 eV.", "At 633 nm, by axis, ε is 2.0 + 25i across c and 4.8 + 20i along c. Depending on the polarisation, the reflectance runs from 48 to 60%, a contrast of 12 points.", "The absorption of a small sphere of it in water has no strong, clear peak between 0.5 and 5 eV, but rises to 49 μm² per μm³ by 5 eV. The sphere's plasmon needs ε₁ near −3.5 and a small ε₂.", "From 2.81 eV to 4.73 eV, ε₁ is negative for one polarisation and positive for another, and that is the widest of several such stretches. But to count as hyperbolic it has to be larger in size than ε₂ in both, and no such range is 0.05 eV wide. Within that stretch it comes nearest at 4.57 eV, where ε is −0.13 + 7.9i across c and −0.05 + 5.8i along c.", "The order of its spins splits polarisations that the structure makes alike, so its contrast between polarisations and any hyperbolic range may owe something to that order, and aren't given as values.", "The remaining notes are on the crystal's structure and ground state.", "Another structure of this formula, one from the Materials Project in space group I4/mmm, lies 149 meV per atom below the crystal.", "The magnetic order is undecided, since the lowest states are too close to rank with confidence.", "A non-collinear magnetic order, of which none was calculated, is likely to be lower.", "In its magnetic order, a distortion strains the crystal by up to 1.7% and shifts atoms by up to 0.04 Å, which is averaged out in the structure that is given."]}, "run_times": {"this_property": ["r²SCAN single point with independent-particle optics (10 atoms, 1,024 k-points, 64 empty bands, spin-polarised): 9.6 min on 16 vCPUs (AMD EPYC)."]}}